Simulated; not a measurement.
{"formula": "Ag2GeO3", "space_group": "P2_12_12_1", "property": "point defect", "of": {"defect": "C on O's site", "site": ["O", "4a", 0.1945, 0.6436, 0.7107]}, "method": {"name": "r²SCAN supercell at one k-point, searched from several starting structures in PBEsol, corrected for its size, and set against HSE06's band edges", "program": "VASP 6.6.1, with our DFT code for the band edges and the permittivity, and pydefect 0.10.1 for the correction", "known_error": "Twenty-four acceptors' levels were 0.26 eV from measured ones on average, and mostly too deep; formation energies were 0.5 eV off for Schottky and Frenkel pairs, nearly all in halides, and a like calculation of neutral oxygen vacancies was 0.8 eV off."}, "notes": ["Charges from +2 to −2 were calculated, in a supercell of 96 atoms whose images lie 11.6 Å apart. There, at one mean-value k-point, away from Γ, VASP relaxed 16 defect structures with PBEsol, and then, with r²SCAN, the best at each charge that the defect held. A relaxation stops, often at its first step in the second functional, once it is predicted to gain under 4 meV more in the first or 8 meV in the second, and that gain is counted. One that runs out of steps may have up to 50 meV left. The size correction (after Kumagai and Oba) uses a static permittivity of 9.2 to 9.7 by axis, from our DFT code's perturbation theory with r²SCAN. That functional gives this crystal a direct gap of only 0.51 eV, so the permittivity is a rough one, from a coarse k-mesh that avoids the points of high symmetry. Of three sites it is on the one that is lowest at a charge of −2, by 0.48 and 0.60 eV in PBEsol. Its other charges were started only there, and on another site its levels may differ.", "The remaining notes are on the crystal's structure and ground state.", "r²SCAN puts Cu's and Ag's filled d levels too high, so such a compound's gap is typically 0.8 to 1.5 eV too narrow, and can close."], "caution": "Some of these results are doubtful; see the notes after them.", "structure": {"cell": {"a": 4.655, "b": 6.985, "c": 10.569}, "sites": [["Ag", "4a", 0.0174, 0.1039, 0.2729], ["Ag", "4a", 0.0905, 0.1292, 0.6245], ["Ge", "4a", 0.019, 0.6319, 0.5646], ["O", "4a", 0.1516, 0.9154, 0.959], ["O", "4a", 0.1945, 0.6436, 0.7107], ["O", "4a", 0.2279, 0.3282, 0.9404]], "relaxed_in": "r²SCAN", "starting_structure": "a calculated one from the Materials Project"}, "values": {"host_band_gap_eV": 1.31, "stable_charges": [2, 1, 0], "transition_levels": [{"charges": "+2/+1", "above_valence_band_eV": 0.41, "below_conduction_band_eV": 0.9}, {"charges": "+1/0", "above_valence_band_eV": 0.71, "below_conduction_band_eV": 0.6}], "formation_energy_with_fermi_level_at_valence_band_top_eV": {"+2": 7.7, "+1": 8.12, "0": 8.82, "-1": 10.22, "-2": 12.19}, "formation_energy_with_fermi_level_in_mid_gap_eV": 8.77, "growth_for_these_energies": {"chemical_potentials_from_elements_at_0_K_eV": {"C": -3.84, "O": -0.38}, "in_equilibrium_with": ["the phases into which the crystal would decompose, in its place", "solid GeO₂ from the Materials Project", "solid Ag₂CO₃ from the Materials Project", "solid Ag₅GeO₄ from the Materials Project"]}, "unpaired_electrons": {"+2": 0, "+1": 1, "0": 2}, "capture_of_a_carrier": {"charge_before": 0, "captures": "hole", "zero_phonon_line_eV": 0.71, "relaxation_energy_eV": 0.19, "mean_phonon_energy_meV": null, "huang_rhys_factor": null, "classical_barrier_to_nonradiative_capture_eV": null, "emission_peak_if_radiative_eV": 0.52, "emission_width_at_300_K_eV": 0.23}}, "ground_state": {"method": "r²SCAN", "program": "our DFT code", "energy_above_hull_meV_per_atom": 15, "magnetic_order": "none"}, "notes_on_the_results": {"notes": ["Aligned by the mean electrostatic potential, HSE06's valence-band top lies 0.71 eV below r²SCAN's, and its conduction-band bottom 0.19 eV above r²SCAN's, whose gap is 0.41 eV with the supercell's settings. Unless it is said below, a deep level stays put while those edges move, so its depth changes by that edge's shift.", "No negative state was found to be stable in the gap (though the crossing (0/−1) lies only 0.09 eV inside the conduction band).", "At a charge of 0, with two unpaired electrons and 60% of the atoms' spin on one C and three Ag, it has 1 Ge at 1.91 Å and 3 Ag at 2.09 Å, where O had 1 Ge at 1.75 Å and 3 Ag at 2.19 to 2.31 Å. At a charge of +1, with one unpaired electron and 55% of the atoms' spin on one C and two Ag, it has 1 Ge at 1.94 Å and 3 Ag at 2.08 Å, where O had 1 Ge at 1.75 Å and 3 Ag at 2.19 to 2.31 Å. At a charge of +2, it has 1 O at 1.16 Å and 2 Ag at 2.08 to 2.26 Å, where O had 1 Ge at 1.75 Å and 3 Ag at 2.19 to 2.31 Å (of which 1 Ag is now 3.67 Å away and 1 Ge is now 2.93 Å away), and lies 1.3 Å off the site, and one Ge atom has moved 1.4 Å off its site.", "By these energies the crystal can't form from O₂ at 1000 K and 1 bar (−1.10 eV for O), so, of the growths that its competing phases allow, the one that needs the least of that gas is taken, whether or not it is the best. These energies put the crystal 15 meV per atom above its competing phases of other formulas, which is within the functional's error, so it is taken as level with them, which narrows the chemical potentials' range or fixes them.", "At a charge of 0 the defect can capture a hole from the valence-band top, which frees 0.71 eV. The atoms then move, by 1.5 amu^½ Å in mass-weighted distance, and give 0.19 eV to phonons, so the emission peaks at 0.52 eV. Of that relaxation, 0.12 eV is the correction for the cell's size, mostly for the ions' polarisation beyond it. The motion and its forces are only those within the cell. They relax too little within the cell for the phonons' energy to be told from noise, but by a classical estimate the band is 0.23 eV wide at half its height at 300 K. As it came, that energy is 49 meV, for a Huang–Rhys factor of 3.9, which is only for information. The two states' parabolas cross 0.35 eV up, which is the classical barrier to capture without light. Any error in HSE06's gap passes into these energies. With so little relaxation the barrier can't be told from noise either. In our tests in GaN, this method's emission peaks were 0.15 to 0.9 eV too low.", "The level (+2/+1) lies inside r²SCAN's own valence band, and would leave the gap if it moved with that edge to HSE06's. The level (+1/0) lies inside r²SCAN's own valence band, and would leave the gap if it moved with that edge to HSE06's. Each charge's spin was chosen in PBEsol, at a k-point that splits degenerate levels, so a higher one may be the true one. Only the nearest neighbours are listed, so longer bonds may be left out."]}, "run_times": {"this_property": ["Our DFT code, r²SCAN single point (24 atoms, 36 k-points): 24 s on 4 vCPUs (AMD EPYC).", "Our DFT code, HSE06 single point with band energies (24 atoms, 64 k-points, bands at 1 k-point): 2.7 min on 32 vCPUs (AMD EPYC).", "Our DFT code, r²SCAN single point with band energies (24 atoms, 64 k-points, bands at 4 k-points): 1.7 min on 4 vCPUs (Intel Xeon).", "Our DFT code, r²SCAN DFPT permittivity and Born charges with their ground state (24 atoms, 30 k-points): 5.7 min on 16 vCPUs (AMD EPYC).", "Our DFT code, r²SCAN DFPT Γ-point phonons with their ground state (24 atoms, 30 k-points): 79 min on 16 vCPUs (AMD EPYC).", "pydefect, finite-size charge corrections, 18 runs: 1 to 3 s each on 4 vCPUs (AMD EPYC), summing to 38 s.", "Its runs, timed or not, include those on the perfect crystal, and any on an element, but not those behind its hull of competing phases."]}}